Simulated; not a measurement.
{"material": "amorphous SiO₂/largely crystalline HfO₂ with an oxide layer of 75% Sn and 25% Nb", "family": "dipole layers between amorphous silica and largely crystalline hafnia", "design": {"dopant": "Sn", "codopant": "Nb", "share": 25}, "added_cations_1e14_per_cm2": {"Nb": 1.81, "Sn": 5.44}, "method": "Learned potentials made this structure. NEP89 quenched the two films, and PET-MAD relaxed them, and then, with every mass set to 25 u, melted the middle of the stack at 5000 K, held it at 3200 K for 4.5 ps, cooled it to 1400 K in 9 ps and then to 100 K, and relaxed it. r²SCAN at 500 eV (PAW, Γ point, dipole correction) then relaxed it for up to 12 steps, towards 0.12 eV/Å. Atoms tagged 0 stayed where the potentials put them, and those tagged 2 moved as one body. The undoped stacks' and crystalline oxides' values were calculated beforehand in the DFT code, with the same PAW files. A threshold shift is the vacuum step of a blank, which is the same stack with a layer of HfO₂, less this stack's.", "check_against_measurements": "This method missed its check: for six elements, differences between mean shifts were 0.32 V off, where 0.25 was allowed and predicting no change gives 0.44. That supports a large change's direction, and not its size. The other quantities are unchecked. No measured shift was compared for Nb. No measured shift was compared for Sn.", "limits": "There is no silicon channel, gate metal or fixed charge, and the layer was put at the interface by hand. The potentials have no explicit long-range electrostatics. PET-MAD's energies favour large dipoles more than r²SCAN's do, so it probably exaggerates differences between layers. The slab's free faces can set its gap. The melt's height is fixed by an assumed volume for each oxide, which the added thickness mostly repeats.", "note": "This is one small glass. Its step scatters from glass to glass by 0.6 to 1.2 V, depending on the layer, so only the mean of many is a prediction. A state's shares are as the DFT code divides it among the atoms, and another division would give other shares.", "zero_of_the_shifts": "The blank only adds HfO₂ to HfO₂, which should shift nothing, yet its vacuum step lies 0.26 ± 0.05 V from that of the stack with no layer, for an unknown cause. So the zero of these shifts is unsure by about that much, and those from the blank were mostly more negative than the measured ones. This layer's mean shift is negative from the blank and positive from the stack with no layer, so the calculation doesn't show which way it moves a threshold.", "threshold_shift_of_all_cells_V": {"mean": -0.129, "standard_error": 0.076, "cells": 112, "mean_from_the_stack_with_no_layer": 0.129}, "r2SCAN": {"vacuum_step_hafnia_less_silica_eV": -1.152, "slab_gap_eV": 2.503, "highest_filled_state_shares": {"Si": 0.0, "O": 0.95, "Hf": 0.04, "Nb": 0.0, "Sn": 0.01}, "lowest_empty_state_shares": {"Si": 0.04, "O": 0.58, "Hf": 0.01, "Nb": 0.01, "Sn": 0.36}, "threshold_shift_V": -0.631, "largest_force_left_eV_per_angstrom": 0.114, "dopants": {"Nb": {"effective_coordination_number": 4.1, "oxygen_bond_angstrom": 1.866, "share_of_its_oxygens_on_Si": 0.44, "share_of_its_oxygens_on_Hf": 0.22}, "Sn": {"effective_coordination_number": 5.24, "oxygen_bond_angstrom": 2.045, "share_of_its_oxygens_on_Si": 0.6, "share_of_its_oxygens_on_Hf": 0.28}}, "Si_O_Si_bridges": 38, "oxygens_on_one_Si": 20, "O_O_bonds": 0}, "structure_from_the_learned_potentials": {"cell_angstrom": [10.5, 10.5, 30.0], "elements": "Si Si Si O O Si O Si O O O O O Si O Si O Si O O O Si O O Si O O O O O Si Si Si O Si Si O Si O O O O Si O Si O O O O O Si Si O O O Si Si O O O Si O O Si O O O O O O O O O O Hf O Hf Hf Hf O O Hf O O O O O O Hf Hf O Hf Hf O O Hf Hf O O Hf Hf Hf O O O Hf O Hf O Hf Hf O O O O O Hf O O Hf O O O O O O O O O O Hf O O O O O Hf O O Hf O O O Hf Nb Nb O O O O Sn Sn O O O O O O O O O O Sn Sn Sn O O O Sn", "tags": "0111111110000101010111011111001000110011111001111100000000010000100101112111222211211221122121221212212121112212111211221111212112112221212222211111111111111111111111111", "positions_angstrom": [[6.223, 4.49, 6.822], [5.798, 4.349, 9.835], [8.276, 2.723, 10.744], [3.465, 2.456, 12.702], [9.914, 6.037, 14.62], [1.358, 5.604, 11.081], [1.059, 4.854, 9.666], [9.648, 5.173, 13.262], [0.064, 5.678, 12.05], [4.187, 0.811, 6.172], [7.568, 8.087, 6.274], [6.368, 3.982, 8.35], [7.666, 4.291, 6.074], [7.372, 8.116, 16.448], [9.73, 7.758, 7.755], [5.334, 1.638, 15.568], [4.166, 2.169, 8.366], [6.539, 4.067, 16.606], [9.373, 4.705, 8.009], [8.206, 2.262, 12.288], [6.076, 1.968, 14.159], [9.007, 9.64, 14.347], [4.89, 8.663, 6.627], [0.044, 9.117, 14.358], [6.68, 9.266, 12.201], [5.462, 5.898, 9.985], [6.142, 7.981, 11.339], [7.038, 10.369, 11.098], [3.679, 10.112, 8.465], [10.27, 10.38, 7.482], [7.466, 0.135, 9.574], [9.988, 9.17, 8.496], [6.169, 7.696, 7.082], [6.127, 0.39, 8.647], [5.395, 7.511, 9.958], [3.836, 3.855, 12.031], [9.416, 6.224, 5.725], [9.2, 7.764, 6.22], [9.644, 3.456, 10.365], [2.583, 4.868, 11.881], [8.283, 6.84, 16.738], [3.897, 7.161, 14.236], [2.235, 8.503, 10.138], [8.571, 9.499, 9.173], [10.389, 3.931, 9.021], [3.837, 7.988, 9.79], [8.17, 1.593, 9.611], [7.015, 3.795, 10.783], [1.668, 7.115, 10.714], [8.027, 9.072, 13.142], [9.216, 4.729, 6.379], [3.746, 9.859, 6.845], [6.428, 7.874, 8.706], [5.076, 3.48, 6.217], [2.205, 9.547, 6.305], [0.645, 10.102, 6.149], [0.906, 2.618, 6.48], [0.977, 9.071, 9.116], [0.717, 1.18, 5.677], [4.526, 3.657, 10.567], [3.995, 2.358, 6.746], [5.842, 6.102, 6.784], [2.51, 2.918, 6.354], [4.596, 0.791, 9.128], [4.357, 0.81, 10.702], [0.59, 2.769, 8.1], [10.373, 3.712, 5.803], [2.305, 9.556, 11.325], [10.183, 8.895, 5.454], [9.126, 0.77, 14.37], [5.031, 4.545, 13.059], [3.783, 2.068, 15.564], [9.756, 4.692, 22.724], [3.576, 8.857, 16.522], [8.275, 4.779, 19.271], [1.372, 1.875, 18.763], [1.007, 0.557, 23.017], [6.256, 8.465, 24.114], [2.752, 3.219, 24.116], [6.256, 9.939, 22.725], [2.536, 3.932, 20.237], [9.666, 2.009, 20.395], [6.256, 1.967, 22.531], [0.968, 8.676, 20.595], [4.843, 8.417, 19.784], [4.504, 1.922, 24.489], [1.006, 1.927, 24.489], [4.446, 0.801, 20.956], [6.179, 1.78, 20.406], [9.756, 3.221, 24.116], [2.757, 9.942, 22.73], [9.858, 7.474, 20.369], [6.253, 3.218, 24.116], [4.883, 3.15, 19.796], [1.006, 7.175, 24.49], [9.759, 8.47, 24.118], [4.549, 9.803, 18.179], [2.756, 1.969, 22.531], [6.286, 5.618, 19.131], [4.506, 0.555, 23.016], [4.504, 5.804, 23.009], [8.009, 9.91, 19.105], [6.259, 7.216, 22.527], [4.429, 6.083, 20.865], [8.002, 1.922, 24.487], [0.851, 10.182, 18.99], [8.142, 6.009, 20.902], [2.892, 1.996, 20.231], [8.007, 7.172, 24.483], [1.005, 5.808, 23.013], [6.246, 7.152, 20.433], [1.002, 4.369, 24.543], [10.112, 3.821, 19.75], [0.987, 0.895, 20.864], [3.727, 1.128, 18.337], [4.504, 4.363, 24.537], [1.212, 4.863, 19.001], [1.008, 6.135, 20.796], [9.762, 1.971, 22.533], [2.757, 8.468, 24.116], [2.746, 6.336, 18.844], [5.211, 5.07, 16.842], [2.726, 9.326, 19.072], [7.776, 3.076, 20.193], [8.004, 4.365, 24.539], [9.468, 0.824, 18.82], [9.758, 9.942, 22.729], [7.886, 8.447, 20.443], [9.855, 6.166, 18.759], [6.255, 4.689, 22.724], [2.778, 7.657, 20.356], [8.017, 0.653, 20.897], [4.507, 7.17, 24.483], [2.755, 7.219, 22.529], [9.767, 7.221, 22.53], [8.085, 5.094, 12.893], [8.005, 5.804, 23.012], [1.338, 0.022, 16.994], [2.753, 4.691, 22.728], [8.006, 0.554, 23.016], [4.508, 9.612, 24.541], [8.004, 9.614, 24.542], [1.008, 9.617, 24.546], [4.262, 4.869, 18.994], [10.128, 6.271, 16.485], [0.099, 1.912, 13.99], [0.933, 7.558, 16.528], [2.847, 3.947, 17.751], [10.146, 3.674, 13.65], [5.417, 9.748, 13.106], [3.078, 0.554, 12.275], [6.898, 3.503, 13.208], [8.257, 9.271, 15.749], [6.116, 2.522, 16.718], [1.04, 2.176, 15.512], [6.739, 8.721, 17.811], [9.782, 8.858, 18.745], [1.138, 1.179, 12.704], [5.449, 0.052, 16.002], [6.172, 7.65, 15.406], [7.902, 4.244, 17.39], [0.451, 4.744, 17.022], [1.654, 9.188, 15.591], [5.152, 5.85, 14.87], [4.652, 9.032, 14.797], [2.93, 9.972, 14.139], [6.25, 0.432, 18.925], [6.738, 4.574, 15.029], [2.413, 2.066, 17.011]]}, "structure_after_r2SCAN": {"cell_angstrom": [10.5, 10.5, 30.0], "elements": "Si Si Si O O Si O Si O O O O O Si O Si O Si O O O Si O O Si O O O O O Si Si Si O Si Si O Si O O O O Si O Si O O O O O Si Si O O O Si Si O O O Si O O Si O O O O O O O O O O Hf O Hf Hf Hf O O Hf O O O O O O Hf Hf O Hf Hf O O Hf Hf O O Hf Hf Hf O O O Hf O Hf O Hf Hf O O O O O Hf O O Hf O O O O O O O O O O Hf O O O O O Hf O O Hf O O O Hf Nb Nb O O O O Sn Sn O O O O O O O O O O Sn Sn Sn O O O Sn", "tags": "0111111110000101010111011111001000110011111001111100000000010000100101112111222211211221122121221212212121112212111211221111212112112221212222211111111111111111111111111", "positions_angstrom": [[6.223, 4.49, 6.822], [5.722, 4.303, 9.81], [8.272, 2.657, 10.707], [3.266, 2.517, 12.57], [9.61, 6.187, 14.407], [1.271, 5.645, 11.047], [1.069, 4.82, 9.66], [9.473, 5.241, 13.09], [-0.075, 5.783, 11.916], [4.187, 0.811, 6.172], [7.568, 8.087, 6.274], [6.368, 3.982, 8.35], [7.666, 4.291, 6.074], [7.234, 8.046, 16.241], [9.73, 7.758, 7.755], [5.193, 1.622, 15.313], [4.166, 2.169, 8.366], [6.422, 4.04, 16.347], [9.373, 4.705, 8.009], [8.32, 2.264, 12.271], [5.942, 1.95, 13.897], [8.952, 9.606, 14.217], [4.89, 8.663, 6.627], [-0.013, 9.118, 14.13], [6.653, 9.278, 12.132], [5.584, 5.872, 10.025], [6.121, 7.988, 11.3], [7.026, 10.413, 11.064], [3.679, 10.112, 8.465], [10.27, 10.38, 7.482], [7.472, 0.133, 9.544], [9.988, 9.17, 8.496], [6.169, 7.696, 7.082], [6.127, 0.39, 8.647], [5.4, 7.475, 9.94], [3.686, 3.908, 11.935], [9.416, 6.224, 5.725], [9.2, 7.764, 6.22], [9.552, 3.525, 10.329], [2.454, 4.945, 11.915], [8.071, 6.742, 16.611], [3.774, 7.159, 14.014], [2.251, 8.482, 10.081], [8.571, 9.499, 9.173], [10.389, 3.931, 9.021], [3.838, 7.917, 9.724], [8.24, 1.558, 9.55], [6.814, 3.502, 10.788], [1.641, 7.118, 10.634], [7.997, 9.016, 13.025], [9.216, 4.729, 6.379], [3.746, 9.859, 6.845], [6.428, 7.874, 8.706], [5.076, 3.48, 6.217], [2.205, 9.547, 6.305], [0.645, 10.102, 6.149], [0.906, 2.618, 6.48], [0.977, 9.071, 9.116], [0.717, 1.18, 5.677], [4.335, 3.759, 10.447], [3.995, 2.358, 6.746], [5.842, 6.102, 6.784], [2.51, 2.918, 6.354], [4.596, 0.791, 9.128], [4.328, 0.855, 10.693], [0.59, 2.769, 8.1], [10.373, 3.712, 5.803], [2.347, 9.517, 11.268], [10.183, 8.895, 5.454], [9.008, 0.73, 14.278], [4.919, 4.552, 12.912], [3.648, 2.063, 15.292], [9.594, 4.712, 22.394], [3.441, 8.832, 16.286], [8.134, 4.798, 18.971], [1.201, 1.931, 18.456], [0.845, 0.577, 22.688], [6.094, 8.486, 23.784], [2.59, 3.239, 23.787], [6.094, 9.959, 22.395], [2.407, 3.961, 19.919], [9.505, 2.034, 20.066], [6.093, 1.987, 22.202], [0.81, 8.691, 20.307], [4.674, 8.447, 19.52], [4.342, 1.942, 24.16], [0.844, 1.947, 24.16], [4.294, 0.814, 20.622], [6.023, 1.803, 20.084], [9.594, 3.241, 23.787], [2.595, 9.962, 22.401], [9.708, 7.498, 20.064], [6.091, 3.238, 23.786], [4.728, 3.157, 19.461], [0.844, 7.195, 24.16], [9.597, 8.49, 23.789], [4.393, 9.83, 17.928], [2.594, 1.99, 22.201], [6.138, 5.624, 18.824], [4.343, 0.576, 22.686], [4.341, 5.824, 22.68], [7.859, 9.933, 18.792], [6.097, 7.236, 22.198], [4.274, 6.099, 20.536], [7.84, 1.943, 24.158], [0.694, 10.193, 18.705], [7.982, 6.04, 20.578], [2.735, 2.023, 19.916], [7.845, 7.193, 24.153], [0.843, 5.829, 22.684], [6.092, 7.174, 20.106], [0.84, 4.39, 24.213], [9.958, 3.848, 19.452], [0.826, 0.91, 20.537], [3.546, 1.145, 18.044], [4.342, 4.384, 24.208], [1.068, 4.856, 18.677], [0.859, 6.148, 20.48], [9.6, 1.992, 22.203], [2.594, 8.488, 23.787], [2.588, 6.341, 18.524], [5.08, 5.037, 16.566], [2.56, 9.332, 18.781], [7.626, 3.101, 19.89], [7.842, 4.385, 24.209], [9.312, 0.844, 18.501], [9.596, 9.962, 22.4], [7.729, 8.47, 20.128], [9.738, 6.179, 18.46], [6.093, 4.709, 22.395], [2.618, 7.655, 20.044], [7.861, 0.668, 20.566], [4.345, 7.191, 24.153], [2.592, 7.239, 22.2], [9.604, 7.241, 22.201], [7.944, 5.082, 12.605], [7.842, 5.824, 22.682], [1.196, 0.052, 16.724], [2.59, 4.712, 22.398], [7.843, 0.574, 22.687], [4.346, 9.632, 24.212], [7.842, 9.634, 24.212], [0.846, 9.638, 24.217], [4.111, 4.882, 18.677], [9.963, 6.32, 16.264], [-0.142, 1.956, 13.698], [0.803, 7.577, 16.298], [2.69, 3.958, 17.422], [10.041, 3.801, 13.566], [5.399, 9.773, 13.008], [2.9, 0.632, 12.154], [6.805, 3.49, 13.026], [8.235, 9.153, 15.614], [5.975, 2.509, 16.447], [0.912, 2.118, 15.154], [6.553, 8.688, 17.561], [9.634, 8.87, 18.448], [0.911, 1.238, 12.391], [5.307, 0.05, 15.777], [6.07, 7.621, 15.149], [7.785, 4.157, 17.133], [0.285, 4.767, 16.689], [1.55, 9.193, 15.368], [5.031, 5.848, 14.636], [4.53, 9.014, 14.585], [2.831, 10.024, 13.954], [6.1, 0.453, 18.61], [6.668, 4.586, 14.8], [2.244, 2.079, 16.699]]}, "run_times": ["melt and quench of 2 cells with the learned potential PET-MAD, 64 runs (169 atoms): 3,264 to 5,570 s each on 4 vCPUs (AMD EPYC, Intel Xeon).", "r²SCAN relaxation, 126 runs (169 atoms): 157 to 1,310 s each on 16 vCPUs (AMD EPYC, Intel Xeon).", "HSE06 single point, 3 runs (169 atoms): 434 to 859 s each on 16 vCPUs (AMD EPYC, Intel Xeon)."]}